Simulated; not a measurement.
{"subject": "A step of wet etching: the Si–O bond of Si(OH)–O at a corner of the prism Si₆O₉, on the edge between its two triangles, whose other corners bear H, attacked in water by H₃O⁺ (hydrolysis), with 3 further water molecules", "context": "The cluster is a free molecule that stands for one site of SiO₂, with no lattice to hold it. The etchant is met in acid baths. Clusters and etchants are crossed systematically, so this needn't be a workable etch, and one step's rate isn't a film's etch rate.", "cluster_smiles": "O[Si:1]12O[SiH]3O[SiH]4O[SiH](O[SiH](O3)O1)O[SiH](O4)[O:2]2", "etchant_smiles": "[OH3+:3]", "numbered_atoms": "1 is the centre, 2 leaves it, and 3 or an atom like it attacks. Protons on N, O, S and halogens are free to move, so the names are of the starting forms.", "total_charge": 1, "method": {"search": "A learned potential (OrbMol-v2), with a correction for the solvent that we fitted to DFT, searched at random for the complexes, intermediates and saddles, with protons passing directly or by way of the other molecules. It kept only paths on which the named etchant breaks the named bond, though a water may bind the centre too, and which leave the cluster's other bonds whole. So an attack by another of the molecules, on another bond or on a capping group may be faster. Most of that search ran on a quicker network that we taught to copy the potential, which then refined the lowest. All structures are closed shells, so no path by way of radicals, or of the solid's own electrons and holes, was searched.", "structures_and_vibrations": "B3LYP-D4 in PySCF, in a C-PCM continuum of water with SMD's radii (but at least 2 Å for metals), then converged the lowest candidates, followed each saddle downhill to both its ends by relaxations in short steps, and gave the vibrations, by differences of its forces. Its basis is def2-SVP on H to F, and def2-TZVP on heavier atoms without the main groups' f functions, with diffuse functions on N, chalcogens and halogens. Every structure, vibration and energy here is from DFT or beyond. ", "energies": "Final energies are single points by PySCF, in the def2-TZVPD basis with density fitting, in SMD's continuum of water at 25 °C, with SMD18's radii for Br and I and at least 2 Å for each metal. Elements past Kr have def2's scalar-relativistic core potentials, and there is no other relativity, no spin–orbit coupling and no counterpoise correction. The second continuum is C-PCM, with 1.2 times the van der Waals radii (1.32 Å for H, and at least 2.4 Å for metals) and no surface tensions. The values in a vacuum are on the same structures. There most ions with two or more negative charges don't bind their last electrons, which only the basis holds in. CCSD(T) is a composite estimate of its basis limit in a vacuum, with ωB97M-V's solvation energy added: Hartree–Fock in quadruple zeta, MP2's correlation extrapolated from triple and quadruple zeta (both by PySCF), and Psi4's DLPNO-CCSD(T) less its local MP2 in triple zeta, with its normal cut-offs, but for a tight one on pairs and looser ones on triples. The bases are jun-cc-pV(n+d)Z for H, B to F and Al to Cl, cc-pwCVnZ for the d block, and aug-cc-pwCVnZ less its highest diffuse shell for the heavier p block, with core potentials from Cu on. The d block's outer cores and the heavier p block's d shells are correlated, and other cores are frozen. On 14 small reactions of ours, the local approximation was 0.014 eV (0.6% of their mean size) from canonical CCSD(T) on average, and at most 0.04 eV (3%), and bound every complex a little too weakly.", "charges_and_bond_orders": "Charges, Wiberg's bond orders (both in intrinsic atomic orbitals) and frontier levels are ωB97M-V's in SMD. Atoms are numbered by their lines in that point's own structure, and angles are in degrees.", "free_energies": "A free energy adds to each method's energy the zero-point and thermal terms of a rigid rotor and harmonic oscillator, with Grimme's free-rotor entropy for soft modes, at 1 mol/L. Each state is the lowest arrangement that was found for it, with no symmetry number or entropy of conformers, so values are for one bond. Changes of conformer and of hydrogen bonds, the moves of protons away from an intermediate's centre or within the reactants' and products' complexes, and a metal's uptake of water are all taken to be fast.", "barriers_and_rates": "The barrier is the largest rise in free energy along the path, from the separate reactants, their complex, or any intermediate that is reached before that rise's top. B3LYP-D4, with estimated thermal terms, judges which minima off the path are so reached. But where such a minimum seemed deep enough to raise the barrier, and its way in lay within about 30 kJ/mol of that top, ωB97M-V at 25 °C settles it for all methods. Every method's barrier is along the path that is lowest by ωB97M-V, which needn't be its own lowest. Rates are Eyring's, with no tunnelling or recrossing. The continuum is that of pure water at 25 °C at every temperature, which is a rough stand-in for a hot or concentrated bath, and its own entropy is counted in the energy. Bringing molecules together costs a gas's entropy here, so a barrier from the separate reactants probably grows too fast with temperature, by roughly 15 kJ/mol in 100 K, and these rates give no reliable activation energy."}, "known_errors": "These calculations missed their check against measurements, in every method. On 31 measured rates of molecules in water, ωB97M-V's barriers are 13 kJ/mol (17%) off on average, which is over a hundredfold in rate. It orders 49 of 53 clearly different pairs of molecules' rates rightly, but its differences are about as far off as the measured ones are large. Against 19 etch rates of Si, Ge and their compounds, each taken as one site's barrier, it's 27 kJ/mol (30%) off, and orders only 16 of 21 clear pairs rightly, so it doesn't predict selectivities. Its 22 activation energies are 30 kJ/mol (51%) too low on average. No molecule tested an oxidation, fluoride's attack on Si, or any bond of Si or Ge but Si–O, and nothing tested HfO₂, ZrO₂, a low-k film or any III–V compound but AlN. For Si–O bonds, ωB97M-V's barriers are 13 kJ/mol (19%) too high on average for four methylsiloxanes with H₃O⁺ and OH⁻, but 30 (30%) too low against six etch rates of silica. H₃O⁺ has to stay beside the bond, and one of its own few waters attacks, so its barrier is probably higher than in a bath. Water's own path also runs in such a bath, so a barrier above water's doesn't mean that this etchant slows the step. In our own tests, three new searches in place of the one, with an earlier and less thorough way of following them up, moved 102 barriers by 4 kJ/mol (6%) on average, 13 of them by over 10, and by at most 26. Converging and vibrating the structures again in a triple-zeta basis on every atom moved 21 smaller cases' barriers by 1.2 kJ/mol (1.4%) on average, and by at most 4. The forces leave out the grid's response. Adding it, on a finer grid, moved 34 structures' free energies by 0.3 kJ/mol on average (0.4% of a typical barrier), and by at most 3.", "separate_reactants": {"about": "The zero of every level is the cluster alone at 1 mol/L, and the etchant together with its waters at 1 mol/L, each in the continuum.", "cluster": {"centre": "Si2", "centre's_charge": 1.96, "centre's_neighbours": [{"atoms": "Si2–O3", "group": "O(Si), which leaves", "length_ang": 1.629, "bond_order": 0.71, "charge": -1.01, "hydrogen_bonds_accepted": 0}, {"atoms": "Si2–O1", "group": "OH", "length_ang": 1.612, "bond_order": 0.81, "charge": -0.89, "hydrogen_bonds_accepted": 0, "angle_from_the_leaving_atom": 112}, {"atoms": "Si2–O15", "group": "O(Si)", "length_ang": 1.639, "bond_order": 0.7, "charge": -1.01, "hydrogen_bonds_accepted": 0, "angle_from_the_leaving_atom": 108}, {"atoms": "Si2–O16", "group": "O(Si)", "length_ang": 1.635, "bond_order": 0.71, "charge": -1.01, "hydrogen_bonds_accepted": 0, "angle_from_the_leaving_atom": 110}], "highest_filled_eV": -11.889, "lowest_empty_eV": 0.736}, "etchant_with_its_waters": {"molecules": "H₃O⁺ + 3 H₂O", "highest_filled_eV": -12.24, "imaginary_modes_counted_as_real_per_cm": ["30i"]}}, "mechanism": "associative: the centre takes a new group, and the bond breaks afterwards", "lowest_path_found": [{"point": "the reactants' complex", "molecules": "Si₆H₆O₁₀ + H₃O⁺ + 3 H₂O", "energy_without_thermal_terms_by_ωB97M-V_kJ_per_mol": -35.4, "centre": "Si2", "centre's_charge": 1.94, "centre's_neighbours": [{"atoms": "Si2–O16", "group": "O(Si), which leaves", "length_ang": 1.63, "bond_order": 0.71, "charge": -1.0, "hydrogen_bonds_accepted": 0}, {"atoms": "Si2–O1", "group": "OH", "length_ang": 1.604, "bond_order": 0.83, "charge": -0.91, "hydrogen_bonds_accepted": 0, "angle_from_the_leaving_atom": 110}, {"atoms": "Si2–O3", "group": "O(Si)", "length_ang": 1.652, "bond_order": 0.68, "charge": -1.01, "hydrogen_bonds_accepted": 1, "angle_from_the_leaving_atom": 108}, {"atoms": "Si2–O12", "group": "O(Si)", "length_ang": 1.634, "bond_order": 0.72, "charge": -1.01, "hydrogen_bonds_accepted": 0, "angle_from_the_leaving_atom": 109}]}, {"point": "saddle 1", "what": "Between the two ends of its descents, Si2–O20 forms.", "unstable_mode_per_cm": "104i", "that_mode_mostly_changes": ["Si2–O20"], "free_energy_at_25_C_kJ_per_mol": {"ωB97M-V": 77.7, "PBE0-D3(BJ)": 79.6, "r²SCAN-D4": 77.3, "LC-ωPBE-D3(BJ)": 81.4, "ωB97M-V in C-PCM": 90.1}, "energy_without_thermal_terms_by_ωB97M-V_kJ_per_mol": 1.6, "centre": "Si2", "centre's_charge": 1.91, "centre's_neighbours": [{"atoms": "Si2–O16", "group": "O(Si), which leaves", "length_ang": 1.641, "bond_order": 0.69, "charge": -1.0, "hydrogen_bonds_accepted": 0}, {"atoms": "Si2–O1", "group": "OH", "length_ang": 1.631, "bond_order": 0.78, "charge": -0.89, "hydrogen_bonds_accepted": 0, "angle_from_the_leaving_atom": 116}, {"atoms": "Si2–O3", "group": "O(Si)", "length_ang": 1.645, "bond_order": 0.69, "charge": -1.01, "hydrogen_bonds_accepted": 0, "angle_from_the_leaving_atom": 113}, {"atoms": "Si2–O12", "group": "O(Si)", "length_ang": 1.678, "bond_order": 0.65, "charge": -1.02, "hydrogen_bonds_accepted": 0, "angle_from_the_leaving_atom": 102}, {"atoms": "Si2–O20", "group": "OH₂", "length_ang": 2.401, "bond_order": 0.17, "charge": -0.75, "hydrogen_bonds_accepted": 0, "angle_from_the_leaving_atom": 81}]}, {"point": "intermediate 1", "what": "an adduct", "molecules": "Si₆H₈O₁₁ + H₃O⁺ + 2 H₂O", "free_energy_at_25_C_kJ_per_mol": {"ωB97M-V": 75.7, "PBE0-D3(BJ)": 78.0, "r²SCAN-D4": 74.0, "LC-ωPBE-D3(BJ)": 79.5, "ωB97M-V in C-PCM": 89.2}, "energy_without_thermal_terms_by_ωB97M-V_kJ_per_mol": -6.7, "centre": "Si2", "centre's_charge": 1.89, "centre's_neighbours": [{"atoms": "Si2–O16", "group": "O(Si), which leaves", "length_ang": 1.655, "bond_order": 0.67, "charge": -1.01, "hydrogen_bonds_accepted": 0}, {"atoms": "Si2–O1", "group": "OH", "length_ang": 1.673, "bond_order": 0.69, "charge": -0.83, "hydrogen_bonds_accepted": 1, "angle_from_the_leaving_atom": 118}, {"atoms": "Si2–O3", "group": "O(Si)", "length_ang": 1.659, "bond_order": 0.68, "charge": -1.01, "hydrogen_bonds_accepted": 0, "angle_from_the_leaving_atom": 118}, {"atoms": "Si2–O12", "group": "O(Si)", "length_ang": 1.719, "bond_order": 0.6, "charge": -1.02, "hydrogen_bonds_accepted": 0, "angle_from_the_leaving_atom": 96}, {"atoms": "Si2–O19", "group": "OH₂", "length_ang": 1.961, "bond_order": 0.36, "charge": -0.69, "hydrogen_bonds_accepted": 0, "angle_from_the_leaving_atom": 85}]}, {"point": "saddle 2", "what": "Between the two ends of its descents, H28 moves from O17 to O16.", "unstable_mode_per_cm": "466i", "that_mode_mostly_changes": ["O17–H28", "O16–H28"], "free_energy_at_25_C_kJ_per_mol": {"ωB97M-V": 99.0, "PBE0-D3(BJ)": 99.6, "r²SCAN-D4": 94.9, "LC-ωPBE-D3(BJ)": 96.7, "ωB97M-V in C-PCM": 98.9}, "energy_without_thermal_terms_by_ωB97M-V_kJ_per_mol": 44.3, "centre": "Si2", "centre's_charge": 1.89, "centre's_neighbours": [{"atoms": "Si2–O16", "group": "OH(Si), which leaves", "length_ang": 1.851, "bond_order": 0.45, "charge": -0.89, "hydrogen_bonds_accepted": 0}, {"atoms": "Si2–O1", "group": "OH", "length_ang": 1.642, "bond_order": 0.78, "charge": -0.88, "hydrogen_bonds_accepted": 0, "angle_from_the_leaving_atom": 86}, {"atoms": "Si2–O3", "group": "O(Si)", "length_ang": 1.655, "bond_order": 0.67, "charge": -1.02, "hydrogen_bonds_accepted": 0, "angle_from_the_leaving_atom": 93}, {"atoms": "Si2–O12", "group": "O(Si)", "length_ang": 1.654, "bond_order": 0.67, "charge": -1.02, "hydrogen_bonds_accepted": 0, "angle_from_the_leaving_atom": 93}, {"atoms": "Si2–O18", "group": "OH₂", "length_ang": 1.887, "bond_order": 0.42, "charge": -0.71, "hydrogen_bonds_accepted": 0, "angle_from_the_leaving_atom": 177}], "other_changing_bonds": [{"atoms": "O16–H28", "length_ang": 1.181, "bond_order": 0.43}, {"atoms": "O17–H28", "length_ang": 1.242, "bond_order": 0.39}], "other_imaginary_modes_counted_as_real_per_cm": ["88i"]}, {"point": "intermediate 2", "what": "an adduct", "molecules": "Si₆H₉O₁₁⁺ + 3 H₂O", "free_energy_at_25_C_kJ_per_mol": {"ωB97M-V": 98.6, "PBE0-D3(BJ)": 100.6, "r²SCAN-D4": 97.6, "LC-ωPBE-D3(BJ)": 97.3, "ωB97M-V in C-PCM": 95.8}, "energy_without_thermal_terms_by_ωB97M-V_kJ_per_mol": 41.7, "centre": "Si2", "centre's_charge": 1.89, "centre's_neighbours": [{"atoms": "Si2–O16", "group": "OH(Si), which leaves", "length_ang": 1.916, "bond_order": 0.39, "charge": -0.84, "hydrogen_bonds_accepted": 0}, {"atoms": "Si2–O1", "group": "OH", "length_ang": 1.636, "bond_order": 0.79, "charge": -0.88, "hydrogen_bonds_accepted": 0, "angle_from_the_leaving_atom": 84}, {"atoms": "Si2–O3", "group": "O(Si)", "length_ang": 1.65, "bond_order": 0.68, "charge": -1.02, "hydrogen_bonds_accepted": 0, "angle_from_the_leaving_atom": 91}, {"atoms": "Si2–O12", "group": "O(Si)", "length_ang": 1.65, "bond_order": 0.68, "charge": -1.02, "hydrogen_bonds_accepted": 0, "angle_from_the_leaving_atom": 91}, {"atoms": "Si2–O20", "group": "OH₂", "length_ang": 1.848, "bond_order": 0.45, "charge": -0.71, "hydrogen_bonds_accepted": 0, "angle_from_the_leaving_atom": 177}]}, {"point": "saddle 3", "what": "Between the two ends of its descents, Si2–O16 breaks and H27 moves from O17 to O19.", "unstable_mode_per_cm": "115i", "that_mode_mostly_changes": ["Si2–O16"], "free_energy_at_25_C_kJ_per_mol": {"ωB97M-V": 97.6, "PBE0-D3(BJ)": 99.6, "r²SCAN-D4": 96.9, "LC-ωPBE-D3(BJ)": 98.7, "ωB97M-V in C-PCM": 96.2}, "energy_without_thermal_terms_by_ωB97M-V_kJ_per_mol": 46.8, "note": "By ωB97M-V, with the thermal terms, it lies under a neighbouring minimum, and so is no barrier from that side.", "centre": "Si2", "centre's_charge": 1.92, "centre's_neighbours": [{"atoms": "Si2–O16", "group": "OH(Si), which leaves", "length_ang": 2.267, "bond_order": 0.21, "charge": -0.86, "hydrogen_bonds_accepted": 0}, {"atoms": "Si2–O1", "group": "OH", "length_ang": 1.621, "bond_order": 0.81, "charge": -0.87, "hydrogen_bonds_accepted": 0, "angle_from_the_leaving_atom": 77}, {"atoms": "Si2–O3", "group": "O(Si)", "length_ang": 1.636, "bond_order": 0.71, "charge": -1.01, "hydrogen_bonds_accepted": 0, "angle_from_the_leaving_atom": 85}, {"atoms": "Si2–O12", "group": "O(Si)", "length_ang": 1.636, "bond_order": 0.71, "charge": -1.01, "hydrogen_bonds_accepted": 0, "angle_from_the_leaving_atom": 85}, {"atoms": "Si2–O17", "group": "OH₂", "length_ang": 1.755, "bond_order": 0.53, "charge": -0.73, "hydrogen_bonds_accepted": 0, "angle_from_the_leaving_atom": 176}], "other_changing_bonds": [{"atoms": "O17–H27", "length_ang": 1.036, "bond_order": 0.62}, {"atoms": "O19–H27", "length_ang": 1.49, "bond_order": 0.2}], "other_imaginary_modes_counted_as_real_per_cm": ["20i", "7i"]}, {"point": "the products' complex", "molecules": "Si₆H₈O₁₁ + H₃O⁺ + 2 H₂O", "energy_without_thermal_terms_by_ωB97M-V_kJ_per_mol": -27.4, "centre": "Si2", "centre's_charge": 1.96, "centre's_neighbours": [{"atoms": "Si2–O16", "group": "OH(Si), which leaves", "length_ang": 3.853, "bond_order": 0, "charge": -0.88, "hydrogen_bonds_accepted": 1}, {"atoms": "Si2–O1", "group": "OH", "length_ang": 1.619, "bond_order": 0.79, "charge": -0.9, "hydrogen_bonds_accepted": 0}, {"atoms": "Si2–O3", "group": "O(Si)", "length_ang": 1.642, "bond_order": 0.7, "charge": -1.02, "hydrogen_bonds_accepted": 0}, {"atoms": "Si2–O12", "group": "O(Si)", "length_ang": 1.64, "bond_order": 0.71, "charge": -1.01, "hydrogen_bonds_accepted": 0}, {"atoms": "Si2–O20", "group": "OH", "length_ang": 1.626, "bond_order": 0.75, "charge": -0.88, "hydrogen_bonds_accepted": 1}]}], "barrier": {"range_over_the_methods_kJ_per_mol": 3.0, "that_range_as_percent_of_ωB97M-V's_barrier": 3, "by_ωB97M-V_it_runs": "from the separate reactants to saddle 2", "its_parts_by_ωB97M-V_kJ_per_mol": {"energy_in_a_vacuum": 16.7, "the_continuum": 27.7, "zero_point_energy": 0.1, "thermal_enthalpy": -0.3, "minus_T_times_entropy": 54.8}, "the_same_rise_by_the_structures'_B3LYP-D4_kJ_per_mol": 101.8}, "rates": [{"celsius": 25, "barrier_by_ωB97M-V_kJ_per_mol": 99.0, "log10_of_the_rate_per_second_with_1_mol_per_L_of_etchant": {"ωB97M-V": -4.5, "PBE0-D3(BJ)": -4.8, "r²SCAN-D4": -4.3, "LC-ωPBE-D3(BJ)": -4.5, "ωB97M-V in C-PCM": -4.5}, "log10_of_the_dilute_rate_constant_from_the_separate_reactants_by_ωB97M-V_L_per_mol_s": -4.5}, {"celsius": 80, "barrier_by_ωB97M-V_kJ_per_mol": 109.4, "log10_of_the_rate_per_second_with_1_mol_per_L_of_etchant": {"ωB97M-V": -3.3, "PBE0-D3(BJ)": -3.5, "r²SCAN-D4": -3.0, "LC-ωPBE-D3(BJ)": -3.2, "ωB97M-V in C-PCM": -3.3}}, {"celsius": 160, "barrier_by_ωB97M-V_kJ_per_mol": 124.5, "log10_of_the_rate_per_second_with_1_mol_per_L_of_etchant": {"ωB97M-V": -2.1, "PBE0-D3(BJ)": -2.1, "r²SCAN-D4": -1.7, "LC-ωPBE-D3(BJ)": -1.8, "ωB97M-V in C-PCM": -2.1}}], "another_path": {"mechanism": "associative: the centre takes a new group, and the bond breaks afterwards", "points": ["the reactants' complex", "saddle 1", "intermediate 1", {"point": "saddle 4", "what": "Between the two ends of its descents, Si2–O16 breaks, H29 moves from O18 to O17 and H31 moves from O20 to O16.", "unstable_mode_per_cm": "489i", "that_mode_mostly_changes": ["O16–H31", "O20–H31"], "free_energy_at_25_C_kJ_per_mol": {"ωB97M-V": 106.9, "PBE0-D3(BJ)": 107.7, "r²SCAN-D4": 102.7, "LC-ωPBE-D3(BJ)": 104.4, "ωB97M-V in C-PCM": 116.0}, "energy_without_thermal_terms_by_ωB97M-V_kJ_per_mol": 51.8, "centre": "Si2", "centre's_charge": 1.88, "centre's_neighbours": [{"atoms": "Si2–O16", "group": "O(Si), which leaves", "length_ang": 1.858, "bond_order": 0.45, "charge": -0.91, "hydrogen_bonds_accepted": 1}, {"atoms": "Si2–O1", "group": "OH", "length_ang": 1.642, "bond_order": 0.79, "charge": -0.88, "hydrogen_bonds_accepted": 0, "angle_from_the_leaving_atom": 90}, {"atoms": "Si2–O3", "group": "O(Si)", "length_ang": 1.652, "bond_order": 0.67, "charge": -1.02, "hydrogen_bonds_accepted": 0, "angle_from_the_leaving_atom": 94}, {"atoms": "Si2–O12", "group": "O(Si)", "length_ang": 1.662, "bond_order": 0.67, "charge": -1.02, "hydrogen_bonds_accepted": 0, "angle_from_the_leaving_atom": 91}, {"atoms": "Si2–O18", "group": "OH₂", "length_ang": 1.872, "bond_order": 0.42, "charge": -0.71, "hydrogen_bonds_accepted": 0, "angle_from_the_leaving_atom": 177}], "other_changing_bonds": [{"atoms": "O16–H31", "length_ang": 1.259, "bond_order": 0.37}, {"atoms": "O20–H31", "length_ang": 1.171, "bond_order": 0.45}]}, "the products' complex"], "barrier_at_25_C_kJ_per_mol": {"ωB97M-V": 106.9, "PBE0-D3(BJ)": 107.7, "r²SCAN-D4": 102.7, "LC-ωPBE-D3(BJ)": 104.4, "ωB97M-V in C-PCM": 116.0}}, "net_reaction": {"about": "That bond's reaction with the neutral reagent, between separate molecules in the continuum with no explicit water, each at 1 mol/L but for water, which is pure. Against eight measured equilibria, ωB97M-V's net reactions are 28 kJ/mol (109%) too favourable for the four in which HF replaces a borate's OH, and 6 (47%) off on average for the rest.", "smiles": "O + O[Si]12O[SiH]3O[SiH]4O[SiH](O3)O[SiH](O[SiH](O4)O1)O2 >> O[SiH]1O[SiH]2O[SiH](O1)O[SiH]1O[SiH](O2)O[Si](O)(O)O1", "free_energy_at_25_C_kJ_per_mol": {"ωB97M-V": 13.6, "PBE0-D3(BJ)": 9.9, "r²SCAN-D4": 8.2, "LC-ωPBE-D3(BJ)": 16.9, "CCSD(T)": 13.3, "ωB97M-V in C-PCM": 13.8}, "energy_without_thermal_terms_by_ωB97M-V_kJ_per_mol": -15.1}, "other_saddles_or_held_points": {"about": "These are the structures' own B3LYP-D4 energies, with no thermal terms, above the reactants' complex. None is on the paths above.", "list": [{"between": ["the reactants' complex", "intermediate 2"], "is_a_saddle": true, "energy_kJ_per_mol": 98.1, "changing_bonds_ang": ["Si–O 1.96", "O–H 1.13", "O–H 1.30"]}, {"between": ["the reactants' complex", "the products' complex"], "is_a_saddle": true, "energy_kJ_per_mol": 105.4, "changing_bonds_ang": ["Si–O 1.98", "O–H 1.04", "O–H 1.21", "O–H 1.50", "O–H 1.21"]}]}, "starts_in_the_search": 9458, "series": ["SiOH with three bridges to a siloxane cage, in which what changes is the cage", "Si(OH)–O at a corner of the prism Si₆O₉, on the edge between its two triangles, whose other corners bear H with each etchant"], "structures_ang": {"the separate cluster": ["O -0.944 -2.600 2.457", "Si -0.558 -1.480 1.365", "O 0.094 -2.146 0.029", "Si 0.745 -1.640 -1.383", "O -0.365 -0.723 -2.177", "Si -0.638 0.900 -2.189", "O 0.791 1.589 -1.754", "Si 2.067 1.010 -0.892", "O 1.995 -0.626 -1.045", "O 1.855 1.397 0.682", "Si 0.745 1.166 1.860", "O -0.700 1.759 1.345", "Si -1.958 1.045 0.561", "O -1.756 1.251 -1.049", "O -1.833 -0.558 0.904", "O 0.513 -0.452 2.049", "H -1.411 -3.411 2.204", "H 1.170 -2.788 -2.175", "H -1.091 1.366 -3.493", "H 3.335 1.547 -1.371", "H 1.186 1.798 3.096", "H -3.242 1.594 0.977"], "the reactants' complex": ["O -1.563 0.814 -2.253", "Si -0.901 0.989 -0.803", "O -1.467 -0.129 0.275", "Si -1.715 -0.033 1.905", "O -0.355 -0.521 2.666", "Si 1.224 -0.115 2.757", "O 1.343 1.469 3.169", "Si 1.443 2.843 2.269", "O -0.065 3.419 2.017", "Si -1.498 2.917 1.411", "O -1.957 1.559 2.219", "O -1.273 2.438 -0.146", "O 2.068 2.360 0.825", "Si 2.042 0.915 0.052", "O 1.864 -0.230 1.235", "O 0.719 0.838 -0.896", "O -0.026 -2.686 -2.193", "O 0.054 -0.643 -3.860", "O -2.351 -2.437 -1.177", "O 1.582 -2.732 -0.202", "H -1.042 0.322 -2.938", "H -2.844 -0.858 2.317", "H 1.919 -0.984 3.697", "H 2.270 3.857 2.910", "H -2.489 3.979 1.516", "H 3.247 0.687 -0.734", "H 0.913 -0.208 -3.992", "H -0.973 -2.624 -1.787", "H 0.651 -2.634 -1.422", "H -0.248 -0.898 -4.748", "H 0.089 -1.905 -2.819", "H -2.221 -1.675 -0.577", "H -2.602 -3.179 -0.604", "H 2.488 -2.993 -0.430", "H 1.673 -1.925 0.341"], "saddle 1": ["O 2.485 -0.620 2.011", "Si 1.589 -0.480 0.655", "O 0.970 -1.829 -0.055", "Si 0.915 -2.396 -1.588", "O -0.459 -1.852 -2.299", "Si -1.177 -0.424 -2.624", "O -0.173 0.495 -3.539", "Si 0.971 1.609 -3.134", "O 2.406 0.852 -2.965", "Si 3.028 -0.355 -2.041", "O 2.199 -1.740 -2.377", "O 2.746 -0.028 -0.473", "O 0.496 2.194 -1.672", "Si -0.404 1.541 -0.465", "O -1.353 0.390 -1.193", "O 0.553 0.791 0.609", "O -2.521 -0.995 0.999", "O -2.873 0.928 2.605", "O -0.586 1.185 3.696", "O 0.012 -1.225 2.305", "H 3.425 -0.413 1.890", "H 0.941 -3.853 -1.629", "H -2.463 -0.642 -3.275", "H 1.071 2.666 -4.134", "H 4.448 -0.501 -2.346", "H -1.219 2.550 0.201", "H -2.282 -0.637 0.119", "H -0.043 1.906 3.334", "H -3.270 -1.597 0.863", "H -3.109 1.730 2.103", "H -2.778 0.139 1.932", "H -0.612 1.328 4.657", "H -1.954 1.087 3.052", "H -0.853 -1.329 1.862", "H -0.127 -0.474 2.917"], "intermediate 1": ["O 1.225 1.785 0.488", "Si 0.416 0.338 0.263", "O -0.997 0.009 1.067", "Si -1.542 -1.167 2.059", "O -2.106 -2.407 1.145", "Si -1.556 -3.440 0.006", "O -0.285 -4.286 0.619", "Si 1.336 -3.994 0.567", "O 1.753 -3.113 1.876", "Si 1.338 -1.642 2.487", "O -0.254 -1.705 2.926", "O 1.453 -0.519 1.333", "O 1.580 -3.095 -0.788", "Si 0.583 -2.073 -1.612", "O -0.947 -2.574 -1.251", "O 0.768 -0.553 -1.087", "O 0.524 2.829 -2.887", "O 0.714 4.045 -0.574", "O -0.751 1.360 -0.937", "O -1.799 3.701 0.069", "H 1.970 1.724 1.107", "H -2.610 -0.685 2.929", "H -2.634 -4.326 -0.420", "H 2.100 -5.236 0.534", "H 2.183 -1.374 3.649", "H 0.846 -2.147 -3.046", "H 1.007 3.181 -0.096", "H 0.004 3.192 -3.623", "H 1.352 2.508 -3.281", "H -0.261 4.119 -0.318", "H 0.705 3.768 -1.546", "H -0.312 1.752 -1.731", "H -1.260 2.100 -0.524", "H -2.027 3.783 1.010", "H -2.516 4.142 -0.416"], "saddle 2": ["O -1.873 -1.252 1.084", "Si -0.559 -0.447 0.517", "O 0.653 -1.134 -0.376", "Si 2.191 -0.607 -0.583", "O 2.402 -0.292 -2.178", "Si 1.565 0.580 -3.278", "O 1.610 2.169 -2.855", "Si 0.591 3.093 -1.952", "O 1.101 3.092 -0.399", "Si 1.208 1.922 0.744", "O 2.312 0.810 0.243", "O -0.238 1.151 0.798", "O -0.864 2.325 -2.010", "Si -1.294 0.788 -2.371", "O -0.020 0.145 -3.174", "O -1.579 -0.074 -0.981", "O -3.778 -1.088 -0.909", "O 0.409 -0.873 2.080", "O 1.218 -3.327 2.416", "O -0.347 0.225 4.320", "H -1.790 -1.669 1.954", "H 3.194 -1.570 -0.140", "H 2.107 0.361 -4.613", "H 0.511 4.459 -2.456", "H 1.592 2.520 2.019", "H -2.520 0.733 -3.162", "H -3.894 -1.746 -1.619", "H -2.647 -0.578 -0.962", "H -3.757 -1.588 -0.071", "H 0.705 -1.828 2.227", "H 0.114 -0.467 2.957", "H 0.678 -3.955 1.910", "H 2.115 -3.430 2.058", "H -1.272 0.515 4.276", "H 0.158 1.038 4.487"], "intermediate 2": ["O 2.335 0.858 0.124", "Si 0.739 0.517 0.010", "O -0.312 0.520 1.281", "Si -1.950 0.625 1.240", "O -2.552 -0.720 1.956", "Si -2.277 -2.320 1.770", "O -2.760 -2.780 0.266", "Si -1.954 -2.892 -1.163", "O -2.114 -1.488 -1.984", "Si -1.625 0.050 -1.709", "O -2.372 0.599 -0.350", "O -0.020 0.010 -1.365", "O -0.366 -3.060 -0.754", "Si 0.467 -2.720 0.610", "O -0.646 -2.559 1.795", "O 1.285 -1.275 0.413", "O 0.517 4.062 1.473", "O 0.913 3.224 -2.706", "O 3.742 -1.605 0.751", "O 0.303 2.270 -0.380", "H 2.594 1.780 -0.024", "H -2.468 1.811 1.912", "H -2.958 -3.077 2.813", "H -2.432 -4.008 -1.969", "H -1.943 0.880 -2.866", "H 1.472 -3.731 0.918", "H 2.335 -1.380 0.530", "H -0.309 4.121 1.980", "H 1.193 3.823 2.128", "H 0.207 3.034 -3.345", "H 1.703 2.797 -3.076", "H 4.119 -2.243 0.121", "H 4.174 -0.758 0.549", "H 0.403 2.980 0.340", "H 0.557 2.654 -1.286"], "saddle 3": ["O -0.838 2.201 0.850", "Si -0.050 1.033 0.047", "O 1.214 0.226 0.700", "Si 2.175 -0.883 -0.052", "O 2.144 -2.266 0.813", "Si 0.989 -3.291 1.352", "O 0.160 -3.887 0.062", "Si -1.230 -3.393 -0.667", "O -0.853 -2.402 -1.912", "Si -0.064 -0.984 -2.088", "O 1.469 -1.150 -1.514", "O -0.777 0.136 -1.111", "O -2.034 -2.511 0.462", "Si -1.546 -1.741 1.829", "O -0.102 -2.419 2.217", "O -1.325 -0.145 1.506", "O 0.894 2.037 -1.039", "O -2.784 1.416 3.003", "O 3.074 3.128 -0.374", "O -0.054 3.006 -3.174", "H -0.639 3.112 0.582", "H 3.550 -0.420 -0.197", "H 1.597 -4.354 2.143", "H -2.018 -4.520 -1.150", "H -0.069 -0.585 -3.491", "H -2.520 -1.898 2.907", "H 1.779 2.495 -0.755", "H -2.749 2.306 2.616", "H 0.499 2.446 -1.904", "H -1.888 0.495 2.056", "H -3.725 1.176 2.998", "H 3.034 3.515 0.516", "H 3.782 2.463 -0.329", "H -0.140 2.313 -3.851", "H -0.954 3.348 -3.047"], "the products' complex": ["O 3.628 -1.165 -1.168", "Si 2.044 -0.961 -0.898", "O 1.581 -1.623 0.532", "Si 0.461 -2.747 0.956", "O -0.803 -2.006 1.676", "Si -2.166 -1.179 1.337", "O -2.866 -1.798 -0.011", "Si -2.765 -1.359 -1.594", "O -1.523 -2.156 -2.287", "Si -0.068 -2.832 -1.992", "O -0.052 -3.418 -0.455", "O 1.091 -1.667 -2.031", "O -2.440 0.251 -1.577", "Si -1.951 1.295 -0.411", "O -1.742 0.372 0.953", "O -0.522 1.913 -0.889", "O 0.608 4.135 0.146", "O 2.160 2.282 1.163", "O 0.491 1.159 2.686", "O 1.844 0.653 -0.907", "H 4.032 -2.040 -1.073", "H 1.021 -3.747 1.858", "H -3.067 -1.222 2.483", "H -4.002 -1.647 -2.311", "H 0.194 -3.880 -2.972", "H -2.942 2.343 -0.161", "H 0.097 4.656 0.788", "H -0.196 2.783 -0.534", "H 1.655 3.084 0.814", "H 1.503 1.809 1.827", "H 2.226 1.656 0.382", "H 0.826 0.324 3.051", "H -0.269 0.910 2.122", "H 0.977 4.777 -0.482", "H 0.936 1.043 -1.019"], "saddle 4": ["O 2.455 -0.631 0.155", "Si 0.915 -0.124 -0.103", "O 0.009 -0.651 -1.380", "Si -1.200 0.136 -2.159", "O -2.519 -0.836 -2.102", "Si -3.211 -1.652 -0.865", "O -3.849 -0.572 0.198", "Si -3.243 0.099 1.574", "O -2.472 1.490 1.198", "Si -1.191 1.929 0.274", "O -1.511 1.492 -1.281", "O 0.116 1.062 0.743", "O -2.132 -0.978 2.130", "Si -1.214 -2.092 1.343", "O -2.016 -2.432 -0.041", "O 0.276 -1.437 1.046", "O 2.812 3.220 0.006", "O 1.633 1.220 -1.191", "O 3.046 0.386 -3.227", "O 1.530 -1.635 3.115", "H 2.594 -1.465 0.626", "H -0.891 0.459 -3.547", "H -4.221 -2.574 -1.371", "H -4.292 0.357 2.553", "H -0.986 3.369 0.390", "H -1.024 -3.284 2.164", "H 2.162 3.913 0.208", "H 3.179 2.966 0.868", "H 2.107 1.983 -0.728", "H 2.197 0.911 -1.968", "H 0.960 -1.520 2.099", "H 2.515 0.397 -4.040", "H 3.301 -0.544 -3.112", "H 2.319 -2.196 2.999", "H 1.845 -0.766 3.427"]}, "run_times": ["search by a learned potential (OrbMol-v2) plus a model of solvation (35 atoms): 939 s on 32 vCPUs (Intel Xeon).", "convergence of saddles, with the descents to their ends, by B3LYP-D4 in C-PCM water, in PySCF, 7 runs (35 atoms): 1,219 to 3,157 s each on 16 vCPUs (AMD EPYC, Intel Xeon).", "relaxation of the lowest candidates by B3LYP-D4 in C-PCM water, in PySCF, 6 runs (22 to 35 atoms): 322 to 2,635 s each on 16 vCPUs (AMD EPYC, Intel Xeon).", "vibrations by B3LYP-D4 in C-PCM water, in PySCF, 18 runs (22 to 35 atoms): 640 to 1,940 s each on 32 vCPUs (AMD EPYC, Intel Xeon).", "def2-TZVPD single points in PySCF, in four functionals in SMD water, and in ωB97M-V also in C-PCM and a vacuum, 9 runs (35 atoms): 872 to 1,852 s each on 16 vCPUs (AMD EPYC, Intel Xeon).", "search by a learned potential (OrbMol-v2) plus a model of solvation, 3 runs (13 to 25 atoms): 310 to 380 s each on 16 vCPUs (AMD EPYC).", "relaxation of the lowest candidates by B3LYP-D4 in C-PCM water, in PySCF, 2 runs (3 to 13 atoms): 17 to 107 s each on 4 vCPUs (AMD EPYC).", "vibrations by B3LYP-D4 in C-PCM water, in PySCF, 2 runs (3 to 13 atoms): 7 to 149 s each on 4 vCPUs (AMD EPYC, Intel Xeon).", "search by a learned potential (OrbMol-v2) plus a model of solvation (3 atoms): 10 s on 4 vCPUs (AMD EPYC).", "def2-TZVPD single points in PySCF, in four functionals in SMD water, and in ωB97M-V also in C-PCM and a vacuum, 2 runs (22 to 25 atoms): 716 to 865 s each on 8 vCPUs (AMD EPYC).", "def2-TZVPD single points in PySCF, in four functionals in SMD water, and in ωB97M-V also in C-PCM and a vacuum, 2 runs (3 to 13 atoms): 18 to 98 s each on 4 vCPUs (AMD EPYC)."]}